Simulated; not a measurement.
{"formula": "BeO", "space_group": "P6_3mc", "property": "sound speeds, the Debye temperature, and rough estimates of the thermal conductivity", "method": {"name": "Christoffel's equation for sound, starting from the crystal as relaxed in BEEF-vdW", "program": "VASP 6.6.1", "run_in": "BEEF-vdW", "by_quantity": ["Debye temperature, longitudinal speed of sound, transverse speed of sound: BEEF-vdW, from the elastic constants"], "in_general": "The elastic constants, from strained cells in the ground state's own method, give the speeds and the Debye temperature. Cahill's model gives the conductivity of a glass, and Slack's formula a rough one for the crystal, with no scattering calculated and the anharmonicity guessed from Poisson's ratio. In our test on 51 measured crystals, with r²SCAN's elastic constants, Slack's was typically off by a factor of 2.6, either way. The ground state's own program gives the stresses. Our own scripts fit the elastic constants to them, and apply the published formulas."}, "structure": {"cell": {"a": 2.724, "c": 4.423}, "sites": [["Be", "2b", "1/3", "2/3", 0], ["O", "2b", "1/3", "2/3", 0.3782]], "relaxed_in": "BEEF-vdW", "starting_structure": "a measured one from the Crystallography Open Database"}, "values": {"longitudinal_sound_speed_of_a_polycrystal_in_km/s": 11.99, "shear_sound_speed_of_a_polycrystal_in_km/s": 7.37, "Debye_mean_of_the_sound_speeds_in_km/s": 8.12, "highest_sound_speed_in_any_direction_in_km/s": 12.77, "lowest_sound_speed_in_any_direction_in_km/s": 6.95, "acoustic_impedance_of_a_polycrystal_in_MRayl": 35.0, "Debye_temperature_from_the_elastic_constants_in_K": 1257, "least_lattice_thermal_conductivity_at_300_K_by_Cahill's_model_in_W/(m_K)": 1.93, "lattice_thermal_conductivity_at_300_K_by_Slack's_formula_in_W/(m_K)": 128.6}, "notes_on_the_results": {"notes": ["Sound, from the elastic constants by VASP's BEEF-vdW: in a polycrystal 11.99 km/s lengthwise and 7.37 in shear, from a bulk modulus of 209 GPa, a shear modulus of 159 GPa and a density of 2.92 g/cm³. Its acoustic impedance is 35.0 MRayl.", "The three waves' speeds in km/s are 12.15, 7.39 and 6.95 along a; 12.77, 6.95 and 6.95 along c. Over all directions they range from 6.95 to 12.77.", "Debye temperature: 1257 K, from a mean speed of 8.12 km/s, which is over the single crystal's directions and weights the slowest waves most.", "Cahill's model gives 1.93 W/(m K) at 300 K for the conductivity that its lattice would have as a glass, which is roughly the least that it could have.", "Slack's formula gives 130 W/(m K) at 300 K, for 4 atoms in the primitive cell and a Grüneisen parameter of 1.27, which is only guessed from Poisson's ratio, 0.20. No scattering of phonons was calculated."]}, "run_times": {"this_calculation": ["The learned potential PET-OMat, finite-difference Hessian to precondition DFT's relaxation, 4 runs (4 atoms): 9 to 10 s each on 4 vCPUs (AMD EPYC), summing to 37 s.", "VASP, BEEF-vdW relaxation in a fixed cell for the elastic constants, 4 runs (4 atoms, 847 k-points, 3 steps): 32 to 59 s each on 16 vCPUs, summing to 3.0 min.", "Together these used 51 vCPU-minutes."]}}